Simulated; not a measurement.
{"formula": "Ba2BiAlO6", "space_group": "Fm-3m", "property": "electric field gradients and quadrupole couplings", "method": {"name": "r²SCAN", "program": "dft", "known_error": "In our tests on 74 crystals, 83 quadrupole couplings of various elements lay typically 10% from the measured ones, and within 25% four times in five, though small ones can be far off."}, "notes": ["The gradients are for atoms at rest. Vzz is the tensor's principal value of largest size. A coupling is the size of eQVzz/h, for the isotope's tabulated quadrupole moment Q (Stone, IAEA, INDC(NDS)-0833, 2021).", "Spin–orbit coupling is left out, which can move the gradients at and beside Bi. In our tests it moved some heavy elements' by next to nothing, and Bi's in Bi₂Se₃ by over half."], "caution": "The crystal's structure or ground state is in some doubt; see the notes after the results.", "structure": {"cell": {"a": 8.128}, "sites": [["Ba", "8c", 0.25, 0.25, 0.25], ["Bi", "4a", 0, 0, 0], ["Al", "4b", 0.5, 0.5, 0.5], ["O", "24e", 0.2597, 0, 0]], "relaxed_in": "r²SCAN", "starting_structure": "a calculated one from the Alexandria database"}, "values": {"sites": {"Ba": {"Vzz_1e21_V_per_m2": 0.0}, "Bi": {"Vzz_1e21_V_per_m2": 0.0}, "Al": {"Vzz_1e21_V_per_m2": 0.0}, "O": {"Vzz_1e21_V_per_m2": 11.9, "asymmetry": 0.0, "Vzz_axis": "along ⟨100⟩ (along its bonds to Al and Bi)", "isotope": "17O", "quadrupole_coupling_size_MHz": 7.39, "highest_NQR_line_MHz": 2.22}}}, "ground_state": {"method": "r²SCAN", "program": "dft", "energy_above_hull_meV_per_atom": 27, "magnetic_order": "none"}, "notes_on_the_results": {"notes": ["Among the atoms of O, Vzz lies along 3 different directions.", "By Löwdin's projections, O's p orbital along the axis of Vzz holds 1.49 electrons, and the two across it 1.77 each on average. These counts move charge from anions to cations, so they compare only between sites with like neighbours, and to about 0.03 electron. In our tests such counts followed large changes of a gradient, but not always those of about 10%.", "The remaining notes are on the crystal's structure and ground state.", "In r²SCAN, a gap as narrow as this crystal's is often half the real one, or less."]}, "run_times": {"this_property": ["r²SCAN single point with electric field gradients (10 atoms, 7×7×7 k-mesh): 3 s on 4 vCPUs (AMD EPYC).", "r²SCAN single point (10 atoms, 7×7×7 k-mesh): 5 s on 4 vCPUs (AMD EPYC).", "Together these used 32 vCPU-seconds."]}}